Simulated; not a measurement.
{"formula": "Ac2BiNiO6", "space_group": "C2/m", "property": "band gap", "method": {"name": "HSE06, without phonons or spin–orbit coupling", "program": "dft", "known_error": "In our tests HSE06 left no gap in two magnets that are measured to have one of about 1 eV or more."}, "notes": ["The calculation keeps the crystal's symmetry, so it could miss a gap that needs orbitals or charges to order, or atoms to pair.", "The remaining notes are on the crystal's structure and ground state.", "r²SCAN+U can choose the wrong magnetic order, or give one to a crystal that really has none."], "caution": "The crystal's structure or ground state is in some doubt; see the notes after the results.", "values": {"band_gap_eV": 0.0, "sizes_of_the_largest_moments_within_atomic_spheres_μB": {"Ni": 1.62, "Bi": 0.11}}, "structure": {"cell": {"a": 10.151, "b": 5.83, "c": 5.947, "beta": 124.4}, "sites": [["Bi", "2a", 0, 0, 0], ["Ni", "2d", 0, 0.5, 0.5], ["Ac", "4i", 0.246, 0, 0.7311], ["O", "4i", 0.2585, 0, 0.163], ["O", "8j", 0.0561, 0.2576, 0.3169]], "relaxed_in": "r²SCAN+U (U = 2.4 eV on Ni)", "starting_structure": "a calculated one from the Alexandria database"}, "ground_state": {"method": "r²SCAN+U", "program": "dft", "energy_above_hull_meV_per_atom": 93, "band_gap_eV": 0.0, "band_gap_with_spin_orbit_eV": 0.0, "magnetic_order": "ferromagnetic"}, "notes_on_the_results": {"notes": ["The valence and conduction bands overlap, by at least 0.14 eV.", "It isn't counted as a half-metal in HSE06: the minority spin has a gap of 3.49 eV, but the Fermi level lies at or beyond its lower edge.", "The remaining notes are on the crystal's structure and ground state.", "The crystal comes out as a metal with its U, which suits insulators: a U favours moments, and an order of charges or orbitals that would open a gap can be missed."]}, "run_times": {"this_property": ["HSE06 single point with band energies, 2 runs (10 atoms, 5×5×5 k-mesh, bands at 4 k-points, spin-polarised): 94 s to 1.8 min each on 32 vCPUs (Intel Xeon).", "PBEsol+U single point, 2 runs (10 atoms, 16 k-points, spin-polarised): 14 to 15 s each on 4 vCPUs (Intel Xeon).", "PBEsol+U search for the lowest filling of the orbitals (10 atoms, 16 k-points, spin-polarised, light settings): 16 s on 4 vCPUs (Intel Xeon).", "Together these used 1.9 vCPU-hours."]}}